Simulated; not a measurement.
{"series": "Responses to fields and strains: AlN with 4 In on cation sites, in a cell of 48 formula units, stress-free", "what_changes": "the dopants' arrangement", "about": "These values are gathered from the members' own records, and the series may have further members that aren't given here. A pair of members is compared in the methods that have both. The methods disagree on it if two put it in opposite orders, each by more than any stated margin, and it's otherwise too close to tell if one is within that margin. Signs are counted likewise. A percentage is null where the mean size is within the margin. Agreement between methods doesn't show that they're right.", "quantities": [{"quantity": "the wurtzite phase's static permittivity along c", "methods_and_checks": ["DFT, for one domain at 0 K, from structures that the learned potential PET-MAD proposed. Each functional has its own relaxations. Against measurements, the static permittivity of stress-free cells in r²SCAN+rVV10 had errors of −35 to +15% (9 values) in AlN and its alloys."], "members": [{"member": "in quasi-random arrangement 1", "r²SCAN+rVV10": 9.46, "r²SCAN": 9.5, "PBEsol": 10.12, "LDA": 9.83, "HSE06": 9.42}, {"member": "in quasi-random arrangement 2", "r²SCAN+rVV10": 9.45, "r²SCAN": 9.48, "PBEsol": 10.11, "LDA": 9.82, "HSE06": 9.41}, {"member": "in quasi-random arrangement 3", "r²SCAN+rVV10": 9.45, "r²SCAN": 9.48, "PBEsol": 10.11, "LDA": 9.82, "HSE06": 9.41}, {"member": "in quasi-random arrangement 4", "r²SCAN+rVV10": 9.45, "r²SCAN": 9.48, "PBEsol": 10.11, "LDA": 9.82, "HSE06": 9.41}, {"member": "filling adjacent basal planes in turn", "r²SCAN+rVV10": 9.4, "r²SCAN": 9.43, "PBEsol": 10.06, "LDA": 9.77, "HSE06": 9.35}, {"member": "confined to every second basal plane", "r²SCAN+rVV10": 9.43, "r²SCAN": 9.47, "PBEsol": 10.08, "LDA": 9.79, "HSE06": 9.39}, {"member": "filling whole columns along c", "r²SCAN+rVV10": 9.48, "r²SCAN": 9.51, "PBEsol": 10.12, "LDA": 9.83, "HSE06": 9.42}], "agreement": {"margin": 0.05, "all methods": {"on_each_member's_sign": {"agree": 7, "disagree": 0}, "on_each_pair's_order": {"agree": 2, "disagree": 0, "too_close_to_tell": 19}}, "r²SCAN against r²SCAN+rVV10": {"on_each_member's_sign": {"agree": 7, "disagree": 0}, "on_each_pair's_order": {"agree": 2, "disagree": 0, "too_close_to_tell": 19}, "mean_difference": 0.0329, "mean_absolute_difference_as_percent_of_the_mean_size": 0.3, "mean_absolute_difference_in_changes_between_members_as_percent_of_their_mean_size": null}, "PBEsol against r²SCAN+rVV10": {"on_each_member's_sign": {"agree": 7, "disagree": 0}, "on_each_pair's_order": {"agree": 2, "disagree": 0, "too_close_to_tell": 19}, "mean_difference": 0.656, "mean_absolute_difference_as_percent_of_the_mean_size": 6.9, "mean_absolute_difference_in_changes_between_members_as_percent_of_their_mean_size": null}, "LDA against r²SCAN+rVV10": {"on_each_member's_sign": {"agree": 7, "disagree": 0}, "on_each_pair's_order": {"agree": 2, "disagree": 0, "too_close_to_tell": 19}, "mean_difference": 0.366, "mean_absolute_difference_as_percent_of_the_mean_size": 3.9, "mean_absolute_difference_in_changes_between_members_as_percent_of_their_mean_size": null}, "HSE06 against r²SCAN+rVV10": {"on_each_member's_sign": {"agree": 7, "disagree": 0}, "on_each_pair's_order": {"agree": 2, "disagree": 0, "too_close_to_tell": 19}, "mean_difference": -0.0443, "mean_absolute_difference_as_percent_of_the_mean_size": 0.5, "mean_absolute_difference_in_changes_between_members_as_percent_of_their_mean_size": null}}}, {"quantity": "the wurtzite phase's e33, in C/m²", "methods_and_checks": ["DFT, for one domain at 0 K, from structures that the learned potential PET-MAD proposed. Each functional has its own relaxations. Against measurements, the constants e of stress-free cells in r²SCAN+rVV10 had errors of −13 to +24% (14 values) in AlN and its alloys."], "members": [{"member": "in quasi-random arrangement 1", "r²SCAN+rVV10": 1.44, "r²SCAN": 1.39, "PBEsol": 1.49, "LDA": 1.55, "HSE06": 1.45}, {"member": "in quasi-random arrangement 2", "r²SCAN+rVV10": 1.44, "r²SCAN": 1.39, "PBEsol": 1.49, "LDA": 1.55, "HSE06": 1.45}, {"member": "in quasi-random arrangement 3", "r²SCAN+rVV10": 1.44, "r²SCAN": 1.39, "PBEsol": 1.49, "LDA": 1.55, "HSE06": 1.45}, {"member": "in quasi-random arrangement 4", "r²SCAN+rVV10": 1.44, "r²SCAN": 1.39, "PBEsol": 1.49, "LDA": 1.55, "HSE06": 1.45}, {"member": "filling adjacent basal planes in turn", "r²SCAN+rVV10": 1.42, "r²SCAN": 1.37, "PBEsol": 1.48, "LDA": 1.54, "HSE06": 1.43}, {"member": "confined to every second basal plane", "r²SCAN+rVV10": 1.43, "r²SCAN": 1.38, "PBEsol": 1.48, "LDA": 1.54, "HSE06": 1.44}, {"member": "filling whole columns along c", "r²SCAN+rVV10": 1.44, "r²SCAN": 1.39, "PBEsol": 1.49, "LDA": 1.54, "HSE06": 1.44}], "agreement": {"margin": 0.015, "all methods": {"on_each_member's_sign": {"agree": 7, "disagree": 0}, "on_each_pair's_order": {"agree": 0, "disagree": 0, "too_close_to_tell": 21}}, "r²SCAN against r²SCAN+rVV10": {"on_each_member's_sign": {"agree": 7, "disagree": 0}, "on_each_pair's_order": {"agree": 5, "disagree": 0, "too_close_to_tell": 16}, "mean_difference": -0.05, "mean_absolute_difference_as_percent_of_the_mean_size": 3.5, "mean_absolute_difference_in_changes_between_members_as_percent_of_their_mean_size": null}, "PBEsol against r²SCAN+rVV10": {"on_each_member's_sign": {"agree": 7, "disagree": 0}, "on_each_pair's_order": {"agree": 0, "disagree": 0, "too_close_to_tell": 21}, "mean_difference": 0.0514, "mean_absolute_difference_as_percent_of_the_mean_size": 3.6, "mean_absolute_difference_in_changes_between_members_as_percent_of_their_mean_size": null}, "LDA against r²SCAN+rVV10": {"on_each_member's_sign": {"agree": 7, "disagree": 0}, "on_each_pair's_order": {"agree": 0, "disagree": 0, "too_close_to_tell": 21}, "mean_difference": 0.11, "mean_absolute_difference_as_percent_of_the_mean_size": 7.7, "mean_absolute_difference_in_changes_between_members_as_percent_of_their_mean_size": null}, "HSE06 against r²SCAN+rVV10": {"on_each_member's_sign": {"agree": 7, "disagree": 0}, "on_each_pair's_order": {"agree": 4, "disagree": 0, "too_close_to_tell": 17}, "mean_difference": 0.00857, "mean_absolute_difference_as_percent_of_the_mean_size": 0.6, "mean_absolute_difference_in_changes_between_members_as_percent_of_their_mean_size": null}}}, {"quantity": "the wurtzite phase's d33 with its plane clamped, in pm/V", "methods_and_checks": ["DFT, for one domain at 0 K, from structures that the learned potential PET-MAD proposed. Each functional has its own relaxations. Against measurements, the constants d of stress-free cells in r²SCAN+rVV10 had errors of −22 to +28% (9 values) in AlN and its alloys."], "members": [{"member": "in quasi-random arrangement 1", "r²SCAN+rVV10": 3.87, "r²SCAN": 3.75, "PBEsol": 4.32, "LDA": 4.27, "HSE06": 3.92}, {"member": "in quasi-random arrangement 2", "r²SCAN+rVV10": 3.87, "r²SCAN": 3.75, "PBEsol": 4.32, "LDA": 4.28, "HSE06": 3.92}, {"member": "in quasi-random arrangement 3", "r²SCAN+rVV10": 3.86, "r²SCAN": 3.75, "PBEsol": 4.32, "LDA": 4.28, "HSE06": 3.91}, {"member": "in quasi-random arrangement 4", "r²SCAN+rVV10": 3.86, "r²SCAN": 3.75, "PBEsol": 4.31, "LDA": 4.27, "HSE06": 3.91}, {"member": "filling adjacent basal planes in turn", "r²SCAN+rVV10": 3.78, "r²SCAN": 3.67, "PBEsol": 4.25, "LDA": 4.21, "HSE06": 3.85}, {"member": "confined to every second basal plane", "r²SCAN+rVV10": 3.8, "r²SCAN": 3.69, "PBEsol": 4.24, "LDA": 4.2, "HSE06": 3.85}, {"member": "filling whole columns along c", "r²SCAN+rVV10": 3.82, "r²SCAN": 3.71, "PBEsol": 4.26, "LDA": 4.22, "HSE06": 3.86}], "agreement": {"margin": 0.05, "all methods": {"on_each_member's_sign": {"agree": 7, "disagree": 0}, "on_each_pair's_order": {"agree": 8, "disagree": 0, "too_close_to_tell": 13}}, "r²SCAN against r²SCAN+rVV10": {"on_each_member's_sign": {"agree": 7, "disagree": 0}, "on_each_pair's_order": {"agree": 8, "disagree": 0, "too_close_to_tell": 13}, "mean_difference": -0.113, "mean_absolute_difference_as_percent_of_the_mean_size": 2.9, "mean_absolute_difference_in_changes_between_members_as_percent_of_their_mean_size": null}, "PBEsol against r²SCAN+rVV10": {"on_each_member's_sign": {"agree": 7, "disagree": 0}, "on_each_pair's_order": {"agree": 8, "disagree": 0, "too_close_to_tell": 13}, "mean_difference": 0.451, "mean_absolute_difference_as_percent_of_the_mean_size": 11.8, "mean_absolute_difference_in_changes_between_members_as_percent_of_their_mean_size": null}, "LDA against r²SCAN+rVV10": {"on_each_member's_sign": {"agree": 7, "disagree": 0}, "on_each_pair's_order": {"agree": 8, "disagree": 0, "too_close_to_tell": 13}, "mean_difference": 0.41, "mean_absolute_difference_as_percent_of_the_mean_size": 10.7, "mean_absolute_difference_in_changes_between_members_as_percent_of_their_mean_size": null}, "HSE06 against r²SCAN+rVV10": {"on_each_member's_sign": {"agree": 7, "disagree": 0}, "on_each_pair's_order": {"agree": 8, "disagree": 0, "too_close_to_tell": 13}, "mean_difference": 0.0514, "mean_absolute_difference_as_percent_of_the_mean_size": 1.3, "mean_absolute_difference_in_changes_between_members_as_percent_of_their_mean_size": null}}}, {"quantity": "the wurtzite phase's thickness coupling kt², in %", "methods_and_checks": ["DFT, for one domain at 0 K, from structures that the learned potential PET-MAD proposed. Each functional has its own relaxations. Against measurements, the coupling of stress-free cells in r²SCAN+rVV10 had errors of −4 to +94% (7 values) in AlN and its alloys."], "members": [{"member": "in quasi-random arrangement 1", "r²SCAN+rVV10": 6.2, "r²SCAN": 5.9, "PBEsol": 6.7, "LDA": 7.1, "HSE06": 6.4}, {"member": "in quasi-random arrangement 2", "r²SCAN+rVV10": 6.2, "r²SCAN": 5.9, "PBEsol": 6.7, "LDA": 7.1, "HSE06": 6.4}, {"member": "in quasi-random arrangement 3", "r²SCAN+rVV10": 6.2, "r²SCAN": 5.8, "PBEsol": 6.7, "LDA": 7.1, "HSE06": 6.4}, {"member": "in quasi-random arrangement 4", "r²SCAN+rVV10": 6.2, "r²SCAN": 5.9, "PBEsol": 6.7, "LDA": 7.1, "HSE06": 6.4}, {"member": "filling adjacent basal planes in turn", "r²SCAN+rVV10": 6.1, "r²SCAN": 5.7, "PBEsol": 6.6, "LDA": 7.0, "HSE06": 6.2}, {"member": "confined to every second basal plane", "r²SCAN+rVV10": 6.1, "r²SCAN": 5.7, "PBEsol": 6.6, "LDA": 6.9, "HSE06": 6.2}, {"member": "filling whole columns along c", "r²SCAN+rVV10": 6.1, "r²SCAN": 5.8, "PBEsol": 6.6, "LDA": 7.0, "HSE06": 6.3}], "agreement": {"margin": 0.15, "all methods": {"on_each_member's_sign": {"agree": 7, "disagree": 0}, "on_each_pair's_order": {"agree": 0, "disagree": 0, "too_close_to_tell": 21}}, "r²SCAN against r²SCAN+rVV10": {"on_each_member's_sign": {"agree": 7, "disagree": 0}, "on_each_pair's_order": {"agree": 0, "disagree": 0, "too_close_to_tell": 21}, "mean_difference": -0.343, "mean_absolute_difference_as_percent_of_the_mean_size": 5.6, "mean_absolute_difference_in_changes_between_members_as_percent_of_their_mean_size": null}, "PBEsol against r²SCAN+rVV10": {"on_each_member's_sign": {"agree": 7, "disagree": 0}, "on_each_pair's_order": {"agree": 0, "disagree": 0, "too_close_to_tell": 21}, "mean_difference": 0.5, "mean_absolute_difference_as_percent_of_the_mean_size": 8.1, "mean_absolute_difference_in_changes_between_members_as_percent_of_their_mean_size": null}, "LDA against r²SCAN+rVV10": {"on_each_member's_sign": {"agree": 7, "disagree": 0}, "on_each_pair's_order": {"agree": 0, "disagree": 0, "too_close_to_tell": 21}, "mean_difference": 0.886, "mean_absolute_difference_as_percent_of_the_mean_size": 14.4, "mean_absolute_difference_in_changes_between_members_as_percent_of_their_mean_size": null}, "HSE06 against r²SCAN+rVV10": {"on_each_member's_sign": {"agree": 7, "disagree": 0}, "on_each_pair's_order": {"agree": 0, "disagree": 0, "too_close_to_tell": 21}, "mean_difference": 0.171, "mean_absolute_difference_as_percent_of_the_mean_size": 2.8, "mean_absolute_difference_in_changes_between_members_as_percent_of_their_mean_size": null}}}, {"quantity": "the wurtzite phase's C33, in GPa", "methods_and_checks": ["DFT, for one domain at 0 K, from structures that the learned potential PET-MAD proposed. Each functional has its own relaxations. Against measurements, the stiffness of stress-free cells in r²SCAN+rVV10 had errors of −16 to +14% (19 values) in AlN and its alloys."], "members": [{"member": "in quasi-random arrangement 1", "r²SCAN+rVV10": 372.0, "r²SCAN": 371.0, "PBEsol": 345.0, "LDA": 362.0, "HSE06": 370.0}, {"member": "in quasi-random arrangement 2", "r²SCAN+rVV10": 372.0, "r²SCAN": 371.0, "PBEsol": 345.0, "LDA": 362.0, "HSE06": 370.0}, {"member": "in quasi-random arrangement 3", "r²SCAN+rVV10": 372.0, "r²SCAN": 371.0, "PBEsol": 345.0, "LDA": 362.0, "HSE06": 370.0}, {"member": "in quasi-random arrangement 4", "r²SCAN+rVV10": 372.0, "r²SCAN": 371.0, "PBEsol": 345.0, "LDA": 362.0, "HSE06": 370.0}, {"member": "filling adjacent basal planes in turn", "r²SCAN+rVV10": 375.0, "r²SCAN": 374.0, "PBEsol": 347.0, "LDA": 364.0, "HSE06": 372.0}, {"member": "confined to every second basal plane", "r²SCAN+rVV10": 375.0, "r²SCAN": 374.0, "PBEsol": 348.0, "LDA": 365.0, "HSE06": 373.0}, {"member": "filling whole columns along c", "r²SCAN+rVV10": 376.0, "r²SCAN": 375.0, "PBEsol": 349.0, "LDA": 366.0, "HSE06": 374.0}], "agreement": {"margin": 1.5, "all methods": {"on_each_member's_sign": {"agree": 7, "disagree": 0}, "on_each_pair's_order": {"agree": 12, "disagree": 0, "too_close_to_tell": 9}}, "r²SCAN against r²SCAN+rVV10": {"on_each_member's_sign": {"agree": 7, "disagree": 0}, "on_each_pair's_order": {"agree": 12, "disagree": 0, "too_close_to_tell": 9}, "mean_difference": -1.0, "mean_absolute_difference_as_percent_of_the_mean_size": 0.3, "mean_absolute_difference_in_changes_between_members_as_percent_of_their_mean_size": 0.0}, "PBEsol against r²SCAN+rVV10": {"on_each_member's_sign": {"agree": 7, "disagree": 0}, "on_each_pair's_order": {"agree": 12, "disagree": 0, "too_close_to_tell": 9}, "mean_difference": -27.1, "mean_absolute_difference_as_percent_of_the_mean_size": 7.3, "mean_absolute_difference_in_changes_between_members_as_percent_of_their_mean_size": 14.3}, "LDA against r²SCAN+rVV10": {"on_each_member's_sign": {"agree": 7, "disagree": 0}, "on_each_pair's_order": {"agree": 12, "disagree": 0, "too_close_to_tell": 9}, "mean_difference": -10.1, "mean_absolute_difference_as_percent_of_the_mean_size": 2.7, "mean_absolute_difference_in_changes_between_members_as_percent_of_their_mean_size": 14.3}, "HSE06 against r²SCAN+rVV10": {"on_each_member's_sign": {"agree": 7, "disagree": 0}, "on_each_pair's_order": {"agree": 12, "disagree": 0, "too_close_to_tell": 9}, "mean_difference": -2.14, "mean_absolute_difference_as_percent_of_the_mean_size": 0.6, "mean_absolute_difference_in_changes_between_members_as_percent_of_their_mean_size": 14.3}}}]}